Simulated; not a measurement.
{"formula": "Tl3SbSe3", "space_group": "P2_13", "property": "relaxed structure and formation energy", "method": {"name": "r²SCAN+rVV10", "program": "our DFT code"}, "notes": ["A learned potential took the relaxation's first steps, and DFT finished it. No distortion of lower symmetry was looked for, except any that an order of spins or orbitals brings, so the crystal may be unstable against one.", "The values with spin–orbit coupling rest on a further run, with no atom moved. All the others leave it out. In our tests on six compounds, our DFT code and VASP differed by 0.01 eV per atom on average in the coupling's effect on the formation energy.", "The hull is built from a list of measured and predicted phases of these elements, in the same method. Most of those were relaxed by a learned potential and then loosely by DFT, which in a few left the potential's cell as it was.", "Without spin–orbit coupling, which lowers free atoms of Tl, Pb, Bi and Po, the cohesive energy is too high.", "A label such as Tl1 counts that element's sites, in the structure's order.", "The formation energy is relative to hcp Tl, rhombohedral Sb and trigonal Se.", "The gap in r²SCAN+rVV10 is typically 20 to 30% too narrow, by our tests.", "With spin–orbit coupling a gap in r²SCAN+rVV10 is usually too narrow, so it needn't be nearer the real one than the gap without."], "caution": "Some of these results are doubtful; see the notes after them.", "values": {"formation_energy_eV_per_atom": -0.42, "energy_above_hull_meV_per_atom": 0, "cohesive_energy_eV_per_atom": 2.99, "band_gap_eV": 1.24, "gap_is_direct": false, "least_direct_gap_eV": 1.43, "density_g_per_cm3": 7.65, "volume_Å3_per_atom": 30.14, "magnetic_order": "none", "formation_energy_with_spin_orbit_eV_per_atom": -0.365, "band_gap_with_spin_orbit_eV": 1.12, "least_direct_gap_with_spin_orbit_eV": 1.29, "dimensions_of_bonding": 3, "is_polar": false, "nearest_neighbours_Å": {"Sb–Se": 2.59, "Tl–Se": 3.12}, "neighbours": {"Tl1": "6 Se (3 at 3.16 and 3 at 3.71 Å) and 3 Tl at 3.66 Å", "Tl2": "6 Se (3 at 3.12 and 3 at 3.58 Å) and 4 Tl (1 at 3.52 and 3 at 3.66 Å)", "Tl3": "6 Se (3 at 3.19 and 3 at 3.51 Å) and 1 Tl at 3.52 Å", "Sb": "3 Se at 2.59 Å [SbSe₃ trigonal pyramid]", "Se": "1 Sb at 2.59 Å and 6 Tl at 3.12 to 3.71 Å"}, "shortest_distances_of_other_pairs_Å": {"Tl–Sb": 3.85}, "lowest_mixture_of_other_formulas": [{"formula": "Tl9SbSe6", "space_group": "I4/m", "share_of_atoms": 0.571, "formation_energy_eV_per_atom": -0.422, "structure_is_from": "the Materials Project"}, {"formula": "TlSbSe2", "space_group": "P2_1/m", "share_of_atoms": 0.429, "formation_energy_eV_per_atom": -0.389, "structure_is_from": "the Materials Project"}], "energy_above_that_mixture_meV_per_atom": -12}, "structure": {"cell": {"a": 9.45}, "sites": [["Tl", "4a", 0.0505, 0.0505, 0.0505], ["Tl", "4a", 0.5905, 0.5905, 0.5905], ["Tl", "4a", 0.8052, 0.8052, 0.8052], ["Sb", "4a", 0.3021, 0.3021, 0.3021], ["Se", "12b", 0.0529, 0.2368, 0.3962]], "relaxed_in": "r²SCAN+rVV10", "before_relaxation": {"source": "a calculated one from the Materials Project", "space_group": "P2_13", "cell": {"a": 9.589}, "sites": [["Tl", "4a", 0.0499, 0.0499, 0.0499], ["Tl", "4a", 0.5878, 0.5878, 0.5878], ["Tl", "4a", 0.8101, 0.8101, 0.8101], ["Sb", "4a", 0.3003, 0.3003, 0.3003], ["Se", "12b", 0.0533, 0.2397, 0.3926]]}}, "notes_on_the_results": {"notes": ["Through its 6 Se, Tl1 shares faces with 4 Tl and 1 Sb, edges with 3 Tl, and corners with 12 Tl (Tl–Se–Tl 126 to 164°) and 3 Sb. Through its 6 Se, Tl2 shares faces with 4 Tl, edges with 3 Tl and 3 Sb, and corners with 12 Tl (Tl–Se–Tl 122 to 164°). Through its 6 Se, Tl3 shares faces with 2 Tl, edges with 6 Tl, and corners with 12 Tl (Tl–Se–Tl 130 to 151°) and 6 Sb. Through its 3 Se, Sb shares a face with 1 Tl, edges with 3 Tl, and corners with 9 Tl.", "Learned potentials relaxed some other structures of this formula and put them higher, and DFT didn't calculate them, so one may still be lower.", "No moments survive from a start with parallel spins.", "The band gap is indirect, from a point near k = (0.45, 0.42, 0.44) to a point near k = (0.41, 0.02, 0.02). The least direct gap lies at a point near k = (0.43, 0, 0). Here k is in the reciprocal axes of the conventional cell.", "Its band edges weren't searched for again with spin–orbit coupling, so its gap with that may be too wide."], "on_the_method": {"known_error": "On compounds with a large volume per atom in our tests, it missed measured formation enthalpies by 0.06 eV per atom and volumes by 1.7% on average. Its competing phases and elements may have used any of our builds. Put on one zero, their energies agreed within 0.13 meV per atom in nine of ten, but about one magnetic run in fifty ended in another state."}}, "run_times": {"relaxation_and_ground_state": ["Our DFT code, r²SCAN+rVV10 single point (28 atoms, 3×3×3 k-mesh, spin-polarised): 16 s on 16 vCPUs (AMD EPYC).", "Our DFT code, r²SCAN+rVV10 single point (28 atoms, 3×3×3 k-mesh): 27 s on 4 vCPUs (AMD EPYC).", "Our DFT code, r²SCAN+rVV10 relaxation, 2 runs (28 atoms): 14 s (54 k-points, 2 steps) and 22 s (3×3×3 k-mesh, 7 steps) on 16 vCPUs (AMD EPYC).", "Our DFT code, r²SCAN+rVV10 single point with band energies, 4 runs (28 atoms, 3×3×3 k-mesh): from 14 s (bands at 7 k-points) to 37 s (bands at 29 k-points) on 16 vCPUs (AMD EPYC), summing to 1.8 min.", "Our DFT code, r²SCAN+rVV10+SOC single point with band energies, 2 runs (28 atoms, 3×3×3 k-mesh, bands at 12 k-points): 82 to 86 s each on 16 vCPUs (AMD EPYC).", "Together these used 88 vCPU-minutes."]}}